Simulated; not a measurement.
{"formula": "CuAsTe3", "space_group": "Cmc2_1", "property": "lattice thermal conductivity", "of": {"temperature_K": 300}, "method": {"name": "the phonons' Boltzmann equation with three-phonon, four-phonon and isotope scattering but none by electrons, and wave-like tunnelling between branches, on forces from r²SCAN+rVV10", "program": "The DFT code, phono3py 4.13 and FourPhonon 1.3, with our own scripts for the force constants", "known_error": "In our test of r²SCAN near 300 K on 7 crystals with such strongly damped phonons, it was typically a factor of 1.4 from the measured value, and mostly too low. None of those was a metal or a magnet, or held hydrogen."}, "notes": ["The crystal is taken as perfectly ordered, and any mixing of its elements on one kind of site, as in a solid solution, would usually lower the conductivity, and greatly if their masses differ widely.", "The conductivity is a mean over directions, for the perfect lattice as it is at 0 K, whether or not that survives to this temperature.", "The force constants were fitted to the forces in 142 randomly displaced supercells, without the long-range forces of Born charges, for which the crystal's gap in r²SCAN+rVV10 is too narrow.", "The strongest bonds set the cubic forces' share, which says little of a loosely held atom.", "The carriers' medians are weighted by the heat that each mode carries, and that of the free path needn't be the product of the other two. These medians follow whichever modes still carry the heat, so more scattering can raise them.", "The carriers' speed along a direction is only its part that way, and the figures that name no direction are of the mean.", "Branches are counted from the lowest at each wavevector.", "The phonons' mesh has 918 wavevectors, and a listed mode's share of the heat is that of all its equivalent wavevectors together. The modes nearest Γ also stand for the longer waves that the mesh misses, so their shares, and those of the lowest frequencies, depend on the mesh.", "Tunnelling between branches is in the conductivity, and is left out of the shares of the heat and of the medians.", "As calculated, the crystal has no gap, or one of under 0.1 eV. Heat that electrons carry, which is most of a good metal's, is left out, and so is their scattering of phonons.", "An element's sites are numbered in the order in which the structure lists them.", "The heat capacity and the diffusivity too are the vibrations' alone.", "Wavevectors q are in the reciprocal axes of the conventional cell. After ≡ comes the shortest equivalent one.", "The values leave out spin–orbit coupling.", "The remaining notes are on the crystal's structure and ground state.", "r²SCAN+rVV10 puts Cu's and Ag's filled d levels too high, so such a compound's gap is typically 0.6 to 1.1 eV too narrow, and can close."], "caution": "Some of these results are doubtful; see the notes after them.", "values": {"conductivity_W_per_m_K": 0.85, "conductivity_by_axis_W_per_m_K": {"a": 1.4, "b": 0.55, "c": 0.62}, "isotopically_pure_conductivity_W_per_m_K": 0.85, "conductivity_in_100_nm_grains_W_per_m_K": 0.74, "conductivity_by_axis_within_one_100_nm_grain_W_per_m_K": {"a": 1.2, "b": 0.48, "c": 0.55}, "frequency_below_which_heat_is_carried_in_100_nm_grains_cm-1": {"50%": 37, "90%": 95}, "percent_of_heat_by_the_lowest_three_branches_in_100_nm_grains": 45, "lattice_thermal_diffusivity_mm2_per_s": 0.58, "isochoric_heat_capacity_MJ_per_m3_K": 1.45, "heat_carriers": {"median_free_path_nm": 7.7, "median_speed_km_per_s": 1.4, "median_lifetime_ps": 5.3, "percent_of_heat_capacity_that_carries_half_the_heat": 2.1}, "heat_carriers_along_the_best_direction": {"median_speed_km_per_s": 1.4, "median_lifetime_ps": 4.9, "percent_of_heat_capacity_that_carries_half_the_heat": 1.7}, "heat_carriers_along_the_worst_direction": {"median_speed_km_per_s": 1.1, "median_lifetime_ps": 7.2, "percent_of_heat_capacity_that_carries_half_the_heat": 0.26}, "frequency_below_which_heat_is_carried_cm-1": {"50%": 33, "90%": 88}, "percent_of_heat_by_frequency_cm-1": {"0 to 20": 26, "20 to 40": 34, "40 to 60": 23, "60 to 80": 5, "80 to 100": 3, "100 to 120": 3, "120 to 140": 3, "over 140": 2}, "percent_of_heat_by_branch": {"1": 17, "2": 20, "3": 12, "4": 12, "5": 9, "6": 5, "7 to 30": 24}, "modes_that_carry_the_most_heat": [{"branch": 2, "at": "q = (1/17, 0, 0)", "equivalent_wavevectors": 2, "frequency_cm-1": 9, "speed_km_per_s": 1.9, "lifetime_ps": 82, "percent_of_heat": 2.3}, {"branch": 3, "at": "q = (1/17, 0, 0)", "equivalent_wavevectors": 2, "frequency_cm-1": 16, "speed_km_per_s": 3.4, "lifetime_ps": 27, "percent_of_heat": 2.3}, {"branch": 4, "at": "q = (0, 0, 1/9)", "equivalent_wavevectors": 2, "frequency_cm-1": 19, "speed_km_per_s": 3.5, "lifetime_ps": 18, "percent_of_heat": 2.0}, {"branch": 2, "at": "q = (1/17, 0, 1/9)", "equivalent_wavevectors": 4, "frequency_cm-1": 13, "speed_km_per_s": 1.8, "lifetime_ps": 32, "percent_of_heat": 1.5}, {"branch": 2, "at": "q = (1/17, 1/3, 0)", "equivalent_wavevectors": 4, "frequency_cm-1": 12, "speed_km_per_s": 1.6, "lifetime_ps": 35, "percent_of_heat": 1.4}, {"branch": 2, "at": "q = (0, 0, 1/9)", "equivalent_wavevectors": 2, "frequency_cm-1": 9, "speed_km_per_s": 1.6, "lifetime_ps": 56, "percent_of_heat": 1.3}, {"branch": 1, "at": "q = (0, 1/3, 0)", "equivalent_wavevectors": 2, "frequency_cm-1": 10, "speed_km_per_s": 1.7, "lifetime_ps": 40, "percent_of_heat": 1.2}, {"branch": 1, "at": "q = (1/17, 1/3, 0)", "equivalent_wavevectors": 4, "frequency_cm-1": 10, "speed_km_per_s": 1.6, "lifetime_ps": 29, "percent_of_heat": 1.1}], "heat_capacity_weighted_anharmonic_linewidth_percent_of_frequency": 5.1, "cubic_forces_at_classical_thermal_displacements_percent_of_harmonic": 24, "four_phonon_percent_of_heat_carrying_phonons_scattering": 12, "tunnelling_percent_of_conductivity": 20}, "structure": {"cell": {"a": 4.219, "b": 18.825, "c": 7.006}, "sites": [["Cu", "4a", 0, 0.0549, 0], ["As", "4a", 0, 0.3378, 0.0384], ["Te", "4a", 0, 0.0695, 0.6388], ["Te", "4a", 0, 0.2683, 0.4022], ["Te", "4a", 0, 0.3881, 0.6333]], "relaxed_in": "r²SCAN+rVV10", "starting_structure": "a calculated one from the Alexandria database"}, "ground_state": {"method": "r²SCAN+rVV10", "program": "dft", "energy_above_hull_meV_per_atom": 56, "magnetic_order": "none"}, "notes_on_the_results": {"notes": ["The conductivity would be 13% higher without four-phonon scattering, and 2% lower in the relaxation-time approximation.", "Our own correction for the longest sound waves, which phono3py's mesh samples poorly, gives 7% of the conductivity.", "The grains' walls are taken to scatter every phonon. The conductivity in grains includes 0.17 W/(m K) of tunnelling, which was calculated again with the walls' scattering added to the modes' widths. The values by axis within one grain include tunnelling.", "Tunnelling isn't calculated again for the mean values without four-phonon scattering and with one isotope of each element, but is held at 0.17 W/(m K).", "By the fitted force constants, the lowest optical mode at Γ is 18 cm⁻¹, moving the atoms mostly along a, with 51% of its kinetic energy on Te (36% on Te3), 32% on As and 17% on Cu; and the lowest mode of the waves that double the cell, at the zone-boundary point q = (1, 0, 0) ≡ (0, 1, 0), is 18 cm⁻¹, moving the atoms mostly along a, with 59% of its kinetic energy on Te (31% on Te3 and 18% on Te1), 28% on As and 13% on Cu. Under 40 cm⁻¹ the fit can be off by tens of cm⁻¹, and can hide a weak instability. A mode can be low because its atoms are heavy, so these shares needn't show which atom is held most loosely.", "At 300 K its phonons are strongly damped. Heat then also shifts their frequencies, which is left out, and can change the value by a third or more.", "A separate calculation of its harmonic spectrum, by frozen waves, found no imaginary mode at its own wavevectors."]}, "run_times": {"this_property": ["Drawing of randomly displaced supercells: 1 s on 4 vCPUs (AMD EPYC).", "r²SCAN+rVV10 single point, 146 runs: from 20 s (30 atoms, 3×3×3 k-mesh) to 3.1 min (50 atoms, 40 k-points) on 16 vCPUs, summing to 2.3 h.", "phono3py and FourPhonon, phonon Boltzmann transport with three-phonon scattering and randomly sampled four-phonon processes, after a fit of force constants to given forces (10 atoms, 918 three-phonon q-points): 4.4 min on 16 vCPUs (AMD EPYC).", "Together these used 38 vCPU-hours."]}}